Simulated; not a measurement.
{"formula": "LaIn3", "space_group": "Pm-3m", "property": "shifts of the vibrations at Γ with pressure", "method": {"name": "harmonic modes at Γ, from force constants by perturbation theory in r²SCAN, in cells with 2% less and more volume, with the shape and atoms relaxed", "program": "The DFT code, with our own scripts for the modes and their slopes", "known_error": "In our only test on a metal, Sb, the slope was nearly twice the measured one, while in 14 insulators without moments, half of 62 measured slopes, all under 10 cm⁻¹ per GPa, were met within 0.4."}, "notes": ["A Grüneisen parameter is −d ln ν/d ln V, and a slope is that times the frequency over the bulk modulus, both at zero pressure and 0 K.", "In our tests, two codes' Grüneisen parameters differed by up to 0.15 for lines above 170 cm⁻¹, and mostly by up to 0.4 for those from 90 to 150, and none under 90 was compared. For a line near 90 cm⁻¹ that pressure softens fast, they were −5.9 and −4.4.", "In our tests on 20 non-magnetic metals in r²SCAN, 1.5 times the k-points along each axis changed the highest line's Grüneisen parameter by 3% or less in 18, and by 10 and 14% in the other two.", "The k-points can move a metal's low modes far: in our tests a denser mesh raised one by half in one metal, and made a large imaginary one real in another.", "The remaining notes are on the crystal's structure and ground state.", "A real form can lie above another if it is made at high pressure or temperature. DFT can also misrank two forms, as r²SCAN puts rutile above anatase, and hcp Co above bcc."], "caution": "Some of these results are doubtful; see the notes after them.", "values": {"highest_mode_slope_cm-1_per_GPa": 4.8, "highest_mode_gruneisen_parameter": 1.8, "least_gruneisen_parameter_of_modes_from_50_cm-1": 1.8, "modes": [{"frequency_cm-1": 69, "symmetry": "T1u", "allowed_in": "infrared", "gruneisen_parameter": 2.6, "slope_cm-1_per_GPa": 3.2, "kinetic_energy_and_motion": "In 83%, La 17%"}, {"frequency_cm-1": 89, "symmetry": "T2u", "allowed_in": "neither Raman nor infrared", "gruneisen_parameter": 1.9, "slope_cm-1_per_GPa": 3.2, "kinetic_energy_and_motion": "In 100%"}, {"frequency_cm-1": 143, "symmetry": "T1u", "allowed_in": "infrared", "gruneisen_parameter": 1.8, "slope_cm-1_per_GPa": 4.8, "kinetic_energy_and_motion": "La 54%, In 46%"}], "bulk_modulus_GPa": 54}, "structure": {"cell": {"a": 4.767}, "sites": [["La", "1a", 0, 0, 0], ["In", "3c", 0, 0.5, 0.5]], "relaxed_in": "r²SCAN", "starting_structure": "a calculated one from the Materials Project"}, "ground_state": {"method": "r²SCAN", "program": "dft", "energy_above_hull_meV_per_atom": 10, "magnetic_order": "none"}, "notes_on_the_results": {"notes": ["If it's really a metal, free electrons largely hide the infrared lines.", "A separate calculation of its harmonic spectrum, by frozen waves, found no imaginary mode at its own wavevectors.", "The remaining notes are on the crystal's structure and ground state.", "The crystal lies 10 meV per atom above another structure of this formula, one built by analogy with a form of LaAl₃, in space group P6_3/mmc."]}, "run_times": {"this_property": ["r²SCAN relaxation in a fixed cell, 3 runs (4 atoms, 2,048 k-points, 1 step): 8 to 10 s each on 4 vCPUs (AMD EPYC), summing to 27 s.", "r²SCAN DFPT Γ-point phonons with their ground state, 3 runs (4 atoms, 2,048 k-points): 1.9 to 2.3 min each on 16 vCPUs (AMD EPYC), summing to 6.2 min.", "Together these used 1.7 vCPU-hours."]}}